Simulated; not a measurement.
{"formula": "VOSe", "space_group": "P3m1", "property": "relaxed structure and formation energy", "method": {"name": "r²SCAN+rVV10", "program": "dft", "known_error": "On layered crystals in our tests, it missed measured formation enthalpies by 0.08 eV per atom and volumes by 1.9% on average. Its competing phases and elements may have used one too. Put on one zero, their energies agreed within 0.13 meV per atom in nine of ten, but about one magnetic run in fifty ended in another state."}, "notes": ["A learned potential took the relaxation's first steps, and DFT finished it. No distortion of lower symmetry was looked for, except any that an order of spins or orbitals brings, so the crystal may be unstable against one.", "The hull is built from a list of measured and predicted phases of these elements, in the same method. Most of those were relaxed by a learned potential and then loosely by DFT, which in a few left the potential's cell as it was.", "In our tests the cohesive energies of 22 transition metals missed by 0.4 eV per atom on average, and a compound carries its elements' errors in proportion.", "The states at the Fermi level are averaged over about 0.1 eV.", "The formation energy is relative to bcc V, O₂ molecules and trigonal Se.", "Our list of phases has no other structure of this formula, so none was compared.", "Without a U, r²SCAN+rVV10 can turn an insulating oxide or halide with moments into a metal.", "r²SCAN+rVV10 can give a metal moments that are too large, or that the real one lacks, and can choose the wrong order."], "values": {"formation_energy_eV_per_atom": -1.611, "energy_above_hull_meV_per_atom": 184, "cohesive_energy_eV_per_atom": 5.11, "band_gap_eV": 0.0, "states_at_fermi_level_per_eV_per_atom": 0.61, "unenhanced_sommerfeld_coefficient_mJ_per_K2_per_mol_of_atoms": 1.45, "density_g_per_cm3": 5.19, "volume_Å3_per_atom": 15.56, "magnetic_order": "ferromagnetic", "kind_of_order_is_decided_in_this_method": true, "net_moment_μB_per_formula_unit": 1.17, "dimensions_of_bonding": 2, "is_polar": true, "nearest_neighbours_Å": {"V–O": 1.94, "V–Se": 2.54}, "neighbours": {"V": "3 O at 1.94 Å and 3 Se at 2.54 Å [VO₃Se₃ octahedron, angles 76 to 108°]", "O": "3 V at 1.94 Å", "Se": "3 V at 2.54 Å"}, "shortest_distances_of_other_pairs_Å": {"V–V": 3.14}, "lowest_mixture_of_other_formulas": [{"formula": "V4O7", "space_group": "P-1", "share_of_atoms": 0.524, "formation_energy_eV_per_atom": -2.725, "structure_is_from": "the Materials Project"}, {"formula": "V5Se8", "space_group": "C2/m", "share_of_atoms": 0.278, "formation_energy_eV_per_atom": -0.987, "structure_is_from": "the Materials Project"}, {"formula": "V2Se9", "space_group": "C2/c", "share_of_atoms": 0.199, "formation_energy_eV_per_atom": -0.471, "structure_is_from": "the Materials Project"}], "energy_above_that_mixture_meV_per_atom": 184}, "structure": {"cell": {"a": 3.14, "c": 5.467}, "sites": [["V", "1a", 0, 0, 0], ["O", "1b", "1/3", "2/3", 0.1269], ["Se", "1c", "2/3", "1/3", 0.6755]], "relaxed_in": "r²SCAN+rVV10", "before_relaxation": {"source": "a calculated one from the Alexandria database", "space_group": "P3m1", "cell": {"a": 3.17, "c": 6.457}, "sites": [["V", "1a", 0, 0, 0], ["O", "1b", "1/3", "2/3", 0.1118], ["Se", "1c", "2/3", "1/3", 0.6953]]}}, "notes_on_the_results": {"notes": ["Through its 3 O and 3 Se, V shares edges with 6 V.", "The strongest bonds, judged by their lengths, form layers, and the shortest contact between those is O–Se at 3.50 Å."]}, "run_times": {"relaxation_and_ground_state": ["The learned potential PET-OMat, first guess at the structure, which DFT may not use (3 atoms): 9 s on 4 vCPUs (AMD EPYC).", "r²SCAN+rVV10 single point, 9 runs: from 6 s (3 atoms, 1,029 k-points, light settings) to 14 s (6 atoms, 588 k-points, spin-polarised, light settings) on 4 vCPUs (AMD EPYC), summing to 93 s.", "r²SCAN+rVV10 single point, 8 runs (spin-polarised, light settings): from 8 s (6 atoms, 432 k-points) to 20 s (12 atoms, 336 k-points) on 16 vCPUs (AMD EPYC), summing to 1.9 min.", "r²SCAN+rVV10 relaxation, 6 runs (spin-polarised): from 10 s (6 atoms, 576 k-points, 7 steps) to 36 s (6 atoms, 2,592 k-points, 7 steps) on 16 vCPUs (AMD EPYC), summing to 2.1 min.", "r²SCAN+rVV10 single point with band energies (3 atoms, 5,184 k-points, bands at 493 k-points, spin-polarised): 17 s on 16 vCPUs (AMD EPYC).", "Together these used 76 vCPU-minutes."]}}